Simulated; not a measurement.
{"property": "how strain changes a point defect's energies", "host": "rock-salt TiN", "formula": "TiN", "defect": "Nb on a site of Ti", "symbol": "Nb_Ti", "method": "Plane-wave PAW DFT, in a supercell of 128 sites with 6×6×6 k-points, Methfessel–Paxton smearing of 0.2 eV and the defect's own symmetry, at 0 K and without vibrations, dispersion or spin–orbit coupling. It started on that site and was rattled and relaxed, and no other site was searched. PBEsol relaxed the atoms to 0.005 eV/Å without strain, and to 0.01 at each strain of the series. r²SCAN and RPBE each moved the atoms again, without strain. Each method has its own lattice and elastic constants, and its cutoff's middle is 510 eV in PBEsol, 570 eV in r²SCAN and 510 eV in RPBE. Each relaxed cell was searched for lower electronic states of that symmetry. A strained one starts from the unstrained structure and magnetic order, so another form may come lower under strain. Dipoles come from the stress less the perfect supercell's, averaged over the defect's own symmetry.", "known_error": "On about 4×4×4 k-points the main method (PBEsol, or RPBE in Fe, Co and Ni) missed 63 measured volumes of solutes and vacancies in elemental metals by just over 25% of their mean size on average, with every clear sign right, which narrowly fails a mark that was set beforehand. It was worst in iron and for both vacancies that were checked, whose contractions came out about twice the measured ones. No compound was checked. The series' departures from straight lines depend on the k-mesh, and are unsure.", "definitions": "Strain and stress are positive in tension. The conventional cell's a lies along x and its b in the plane of x and y, and tensors are listed as xx, yy, zz, yz, xz and xy. The elastic dipole is minus the formation energy's slope in the strain, with the atoms' chemical potentials fixed. The relaxation volume is that energy's slope in the pressure, where 1 Å³ is 6.24 meV/GPa. It's the crystal's change of volume at a fixed number of sites. An atom's listed neighbours are only its nearest, and may leave out bonds that are over about a tenth longer. Under biaxial strain the crystal is a film on the named plane with a free face, and under uniaxial stress a bar along the named direction with free sides, both by linear elasticity.", "notes": [], "host_crystal": {"space_group": "Fm-3m", "a_b_c_Å": {"PBEsol": [4.204, 4.204, 4.204], "r²SCAN": [4.232, 4.232, 4.232], "RPBE": [4.274, 4.274, 4.274]}, "volume_per_atom_Å3": {"PBEsol": 9.29, "r²SCAN": 9.47, "RPBE": 9.76}, "bulk_modulus_GPa": {"PBEsol": 301, "r²SCAN": 296, "RPBE": 262}, "elastic_constants_in_PBEsol_GPa": {"C11": 644, "C12": 129, "C44": 173}}, "structure_in_PBEsol": {"point_group_within_0.04_Å": "m-3m", "in_words": "One Nb has 6 N at 2.15 Å, and lies on a site of Ti, which in the perfect crystal has 6 neighbours at a mean 2.10 Å.", "nearest_atoms_Å": ["Nb 0.00 0.00 0.00", "N 2.15 0.00 0.00", "N 0.00 0.00 -2.15", "N 0.00 0.00 2.15", "N 0.00 -2.15 0.00", "N 0.00 2.15 0.00", "N -2.15 0.00 0.00"]}, "Bader_charges_and_volumes_in_PBEsol": "Nb +1.80 e and 10.6 Å³; the perfect host's N -1.73 e and 10.8 Å³; the perfect host's Ti +1.73 e and 7.8 Å³", "elastic_dipole_eV": {"PBEsol": [5.1, 5.1, 5.1, 0.0, 0.0, 0.0], "r²SCAN": [5.1, 5.1, 5.1, 0.0, 0.0, 0.0], "RPBE": [4.4, 4.4, 4.4, 0.0, 0.0, 0.0]}, "relaxation_volume_Å3": {"PBEsol": 2.7, "r²SCAN": 2.8, "RPBE": 2.7}, "slopes_of_the_formation_energy": {"meV_per_%_of_biaxial_strain": {"(0 0 1)": {"PBEsol": -81, "r²SCAN": -80, "RPBE": -67}}, "meV_per_%_of_strain_under_uniaxial_stress": {"[1 0 0]": {"PBEsol": -34, "r²SCAN": -33, "RPBE": -27}}}, "agreement_of_the_methods": "Each of the defect's volumes and slopes has 3 methods. Of the 3 that aren't close to zero, they agree on every sign, and their range is a median 17% of the largest size.", "series_in_PBEsol": {"hydrostatic_pressure": {"volume_change_%": [-1.5, 0.0, 1.5], "pressure_GPa": [4.67, 0.0, -4.36], "defect": {"change_in_formation_energy_meV": [79, 0, -74], "mean_distance_from_Nb_to_its_6_nearest_N_Å": [2.137, 2.147, 2.157]}}, "biaxial_strain_on_(0 0 1)": {"strain_%": [-2.0, -1.0, 0.0, 1.0, 2.0], "stress_GPa": [-16.43, -7.69, 0.0, 6.76, 12.67], "volume_change_per_unit_strain": 1.6, "defect": {"change_in_formation_energy_meV": [189, 88, 0, -76, -140], "mean_distance_from_Nb_to_its_6_nearest_N_Å": [2.127, 2.137, 2.147, 2.157, 2.167]}}, "uniaxial_stress_along_[1 0 0]": {"strain_%": [-1.0, 0.0, 1.0], "stress_GPa": [-6.35, 0.0, 5.67], "volume_change_per_unit_strain": 0.67, "defect": {"change_in_formation_energy_meV": [36, 0, -31], "mean_distance_from_Nb_to_its_6_nearest_N_Å": [2.143, 2.147, 2.151]}}}, "run_times": ["PBEsol relaxation, in the DFT code (128 atoms): 85 s on 32 vCPUs (AMD EPYC).", "PBEsol relaxation and search for lower states of the perfect supercell, in the DFT code (128 atoms): 64 s on 32 vCPUs (AMD EPYC).", "PBEsol relaxation and search for lower states, in the DFT code (128 atoms): 203 s on 32 vCPUs (AMD EPYC).", "PBEsol relaxations and searches for lower states under strain of the perfect supercell, in the DFT code, 3 runs (128 atoms): 137 to 483 s each on 32 vCPUs (AMD EPYC).", "PBEsol relaxations and searches for lower states under strain, in the DFT code, 3 runs (128 atoms): 281 to 1,481 s each on 32 vCPUs (AMD EPYC).", "r²SCAN relaxation and search for lower states of the perfect supercell, in the DFT code (128 atoms): 95 s on 32 vCPUs (AMD EPYC).", "r²SCAN relaxation and search for lower states, in the DFT code (128 atoms): 328 s on 32 vCPUs (Intel Xeon).", "RPBE relaxation and search for lower states of the perfect supercell, in the DFT code (128 atoms): 60 s on 32 vCPUs (AMD EPYC).", "RPBE relaxation and search for lower states, in the DFT code (128 atoms): 134 s on 32 vCPUs (AMD EPYC)."]}